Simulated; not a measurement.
{"step": "C2H2* → CHC* + H*", "face": "HfSi(210)", "about": "Part of a network of reactions for the thermal atomic layer deposition of HfSi on itself. The slab was cut from the crystal at rev-vdW-DF2's lattice (a = 6.878, b = 3.778, c = 5.234 Å), and is 6.0 Å thick, with its lowest 42% of atoms held and Si outermost. In rev-vdW-DF2 it had the lowest surface energy of 39 endings of 9 low-index faces that aren't polar, each in its smallest cell, at chemical potentials midway between those of the film's equilibria with its two neighbouring solids. In rev-vdW-DF2's tests of this slab with Cl, CO and an adatom, a finer k-mesh than the energies' moved an energy of adsorption by up to 0.004 eV (0.2%), a wider cell (where the site was the same) by 0.009 eV (0.5%), and more held layers by 0.07 eV (4.1%), where the percentages are of those energies' mean size.", "method": "Plane-wave PAW DFT in our DFT code. rev-vdW-DF2 made the structures and vibrations, from starts that learned potentials proposed, and r²SCAN+rVV10, optB88-vdW and RPBE are single points on those structures. optB88-vdW is close kin to rev-vdW-DF2, so their agreement shows little, and RPBE has no dispersion, so it binds large fragments too weakly. A star marks what is adsorbed. Each fragment is alone in its cell on a clean face, where a film that grows is crowded and rough. Energies are electronic, with no zero-point energy unless they say so. The slab is Hf24Si24, with its lowest 20 atoms held, in a cell of 1.07 nm² by 22.5 Å, with a dipole correction. Its k-mesh is 2×2 shifted for structures and 3×3 for energies, which are extrapolated from a Gaussian smearing of 0.2 eV. Each energy had a search for lower electronic states. rev-vdW-DF2's also tested for a magnet, and the other methods have spin only where it found one. Wavenumbers are with the slab held still, so by the reduced mass the stretch of a bond to one of its atoms is too low, by up to about half where that atom is much the lighter. Reactants and products are each at their lowest found, and apart, from runs that aren't among those timed here. Free molecules and solids were relaxed in rev-vdW-DF2 too, in cells and meshes of their own, and each method has one cutoff for them and the slab. Atoms count as bonded within 1.22 times the sum of their covalent radii plus 0.1 Å, and hollows of different stacking aren't told apart.", "search": "The learned potential PET-MAD began 18 scans and 40 guesses with the bonds half made, and refined the lowest, which it also tried at 24 other places. Another learned potential climbed from 32 copies of the lowest tops. DFT tried 4 of the lowest paths, and a lower one may exist. Moves between sites and conformers are taken to be faster than the step. One calculator jumped between all these structures, which is the likely cause of any warning on its trajectory's energy.", "known_errors": ["Against 15 barriers of small molecules on Ru, Rh, Ir and NiAl, derived from measurements (three are those of functionals that match molecular beams, one of them RPBE), the mean absolute error was 0.41 eV (46% of the mean size) in rev-vdW-DF2, 0.50 (55%) in r²SCAN+rVV10, 0.35 (39%) in optB88-vdW and 0.16 (18%) in RPBE. On average rev-vdW-DF2 put the 7 from the gas 0.56 eV (77%) too low, the 5 splittings on the surface 0.29 eV (31%) too low and the 3 recombinations 0.28 eV (22%) too high. In rev-vdW-DF2, 29 differences between them of over 0.2 eV (0.87 on average) were 58% off, and 86% had the right sign. So rev-vdW-DF2 missed our pass mark (0.2 eV and 25%, with differences under 50% off and 85% right in sign). RPBE met it. Trends between faces are barely tested. No measured case had a halogen, a precursor or a large ligand, or was on Mo or a silicide.", "A random 162 steps were searched again on PET-MAD alone, about three times as hard and from another seed. In rev-vdW-DF2 its top was over 0.1 eV lower (about 14% of a typical barrier) in 24, and that much higher in 11. Only 10 of the lower ones were converged saddles that lead to the products, and those were at most 0.5 eV lower.", "As a test of the program alone, VASP made r²SCAN+rVV10 single points on the same structures for 1099 steps of smaller fragments without spin. Its barriers differed from our DFT code's by a mean 0.004 eV (0.6% of their mean size), and by at most 0.03."], "outcome": "The top is a saddle that was converged on DFT's forces, with a negative curvature along its mode. DFT relaxations from its two sides gave the structures before and after it. Those could stop at 0.05 eV/Å, so either may be a shelf and no true minimum.", "top_above_the_reactants_eV": {"rev-vdW-DF2": 1.28, "r²SCAN+rVV10": 1.44, "optB88-vdW": 1.22, "RPBE": 1.33, "range": "0.22 eV, 17% of their mean size (0.22 eV without RPBE)"}, "top_above_the_free_molecule_eV": {"rev-vdW-DF2": -1.13, "r²SCAN+rVV10": -1.13, "optB88-vdW": -1.07, "RPBE": -0.28, "range": "0.85 eV, 94% of their mean size (0.06 eV without RPBE)", "signs": "agree"}, "reaction_energy_eV": {"rev-vdW-DF2": 0.55, "r²SCAN+rVV10": 0.55, "optB88-vdW": 0.54, "RPBE": 0.58, "range": "0.04 eV, 7% of their mean size (0.01 eV without RPBE)", "signs": "agree"}, "rates": {"about": "By transition-state theory, at kT/h over the highest in free energy of the top and the two sides, with no tunnelling, diffusion or count of equivalent paths. Where two fragments meet, a constant is per site, and is to be multiplied by both coverages. The adsorbate's atoms vibrate harmonically on a rigid slab, with imaginary modes and those under 50 cm⁻¹ raised to that, which understates the entropy of what is loosely bound.", "°C": [200, 300, 400], "forward": {"rev-vdW-DF2_zero_point_change_to_the_top_eV": -0.2, "rev-vdW-DF2_prefactor_over_the_top_at_300_°C_per_s": "2.6e+13", "log10_rate_constant_per_s": {"rev-vdW-DF2": [1.8, 3.9, 5.4], "r²SCAN+rVV10": [0.1, 2.5, 4.2], "optB88-vdW": [2.5, 4.5, 5.9], "RPBE": [1.2, 3.4, 5.0], "range": [2.4, 2.0, 1.7], "range_without_RPBE": [2.4, 2.0, 1.7]}}, "backward": {"rev-vdW-DF2_zero_point_change_to_the_top_eV": -0.06, "rev-vdW-DF2_prefactor_over_the_top_at_300_°C_per_s": "2.2e+13", "log10_rate_constant_per_s": {"rev-vdW-DF2": [6.1, 7.4, 8.4], "r²SCAN+rVV10": [4.4, 6.0, 7.2], "optB88-vdW": [6.7, 7.9, 8.8], "RPBE": [5.8, 7.2, 8.2], "range": [2.3, 1.9, 1.6], "range_without_RPBE": [2.3, 1.9, 1.6]}}, "from_the_gas": {"about": "Of an ideal gas that is trapped at every collision, and then either leaves or takes this step, on 15 sites a nm².", "collisions_per_site_and_s_at_10_Pa": [16000.0, 14000.0, 13000.0], "log10_chance_per_collision": {"rev-vdW-DF2": [0.0, 0.0, 0.0], "r²SCAN+rVV10": [0.0, 0.0, 0.0], "optB88-vdW": [0.0, 0.0, 0.0], "RPBE": [-0.1, -0.3, -0.5], "range": [0.1, 0.3, 0.5], "range_without_RPBE": [0.0, 0.0, 0.0]}}}, "in_rev-vdW-DF2": {"apart": {"C2H2*": "C to 2 Hf and 1 Si (×2)", "CHC*": "C to 2 Hf and 1 Si (×2)", "H*": "H to 2 Hf"}, "along_the_path": {"before": {"eV_against_the_top_on_the_structures_mesh": -0.99, "parting_C3–H4_Å": 1.13, "bonded": "C to 2 Hf; C to 2 Hf and 1 Si; H to 1 Hf"}, "top": {"eV_against_the_top_on_the_structures_mesh": 0.0, "parting_C3–H4_Å": 2.06, "bonded": "C to 2 Hf; C to 2 Hf and 1 Si; H to 1 Hf"}, "after": {"eV_against_the_top_on_the_structures_mesh": -0.05, "parting_C3–H4_Å": 2.7, "bonded": "C to 2 Hf; C to 2 Hf and 1 Si; H to 1 Hf"}}, "at_the_top": {"bonds_to_the_slab_Å": {"C1–Hf(s)": [2.32, 2.55], "C3–Si(s)": [2.04], "C3–Hf(s)": [2.23, 2.31], "H4–Hf(s)": [1.89]}, "own_bonds_Å": {"C1–H2": 1.1, "C1–C3": 1.36}, "bader_charge_e": -1.77, "bader_charges_e": {"C1": -0.52, "H2": 0.07, "C3": -0.97, "H4": -0.35}, "work_function_eV": {"clean": 4.4, "with_it": 4.67}, "d_band_centre_of_the_bonded_atoms_when_clean_eV": 1.4, "largest_move_of_a_slab_atom_Å": 0.33, "wavenumbers_cm-1": "453i 240 248 319 364 432 479 660 932 1307 1489 3005", "structure_Å": "C1 0.00 0.00 1.14; H2 0.47 0.12 2.13; C3 -0.86 0.92 0.63; H4 -1.84 2.44 1.64; Hf(s) 0.86 1.37 -0.83; Hf(s) 0.15 -1.80 -0.31; Si(s) -1.75 0.09 -1.00; Hf(s) -2.09 2.58 -0.23"}}, "notes": ["No barrier was sought between the gas and its adsorbed state."], "run_times": ["a search for a fragment's poses with the learned potential PET-MAD (52 atoms): 118 s on 16 vCPUs (Intel Xeon).", "a search for a step's saddles with the learned potential PET-MAD (52 atoms): 252 s on 16 vCPUs (AMD EPYC).", "rev-vdW-DF2 search for a saddle and its ends in our DFT code, with the learned potential PET-MAD choosing the steps, 2 runs (52 atoms): 635 to 680 s each on 16 vCPUs (AMD EPYC).", "rev-vdW-DF2 relaxation of a slab in our DFT code (48 atoms): 69 s on 16 vCPUs (Intel Xeon).", "rev-vdW-DF2 single point on a slab in our DFT code, with a search for lower electronic states, 3 runs (48 to 52 atoms): 25 to 248 s each on 16 vCPUs (AMD EPYC, Intel Xeon).", "r²SCAN+rVV10 single point on a slab in our DFT code, with a search for lower electronic states, 2 runs (48 to 52 atoms): 90 to 110 s each on 16 vCPUs (AMD EPYC).", "optB88-vdW single point on a slab in our DFT code, with a search for lower electronic states, 2 runs (48 to 52 atoms): 42 to 50 s each on 16 vCPUs (AMD EPYC).", "RPBE single point on a slab in our DFT code, with a search for lower electronic states, 2 runs (48 to 52 atoms): 24 to 39 s each on 16 vCPUs (AMD EPYC).", "searches for saddles and their ends with a learned potential, and not DFT (52 atoms): 13 s on one shared H100.", "rev-vdW-DF2 force constants of an adsorbate by finite differences in our DFT code (52 atoms): 274 s on 16 vCPUs (AMD EPYC)."]}